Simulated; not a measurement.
{"formula": "BaAu8Zn4", "space_group": "I4/mmm", "property": "optical response and colour of a metal", "method": {"name": "r²SCAN", "program": "dft", "known_error": "In our tests on 21 metals, its reflectance near 633 nm missed the measured one by 4 percentage points in the median, but by 19 to 28 in copper, TiN and AuAl₂, and in an earlier test by 38 in VN."}, "notes": ["The spectrum is that of independent particles, without local fields or spin–orbit coupling. The free electrons' damping isn't calculated, but taken as 0.1 eV. The transitions between bands are smeared by 0.1 eV, and their lifetimes, which would smooth peaks and dips, are left out.", "A reflectance is a flat surface's at normal incidence, and the colour is that of its mirror reflection in daylight. They and ε are means over polarisations. The film is free-standing and has that mean ε, and the sunlight is AM1.5G. The sphere is far smaller than the wavelength, and a value for a range is a mean over photon energy.", "r²SCAN puts the filled d bands of Au too high, so any transitions from them begin too low, in a true metal by some tenths of an eV.", "The lowest plasmon is taken as the first energy at which ε₁ rises through zero with an ε₂ under 2, or under 5 if that zero is sharp."], "values": {"unscreened_plasma_energy_of_free_electrons_eV": 5.38, "least_unscreened_plasma_energy_over_polarisations_eV": 4.93, "polarisation_of_plasmon_and_onset": "across c", "lowest_plasmon_eV": null, "interband_onset_eV": null, "reflectance_percent": {"450 nm": 69, "550 nm": 77, "633 nm": 77, "650 nm": 77}, "permittivity_at_633_nm": {"ε1": -19, "ε2": 16}, "interband_ε2": {"0.5 eV": 91, "0.75 eV": 85, "1 eV": 61, "1.25 eV": 40, "1.5 eV": 26, "2 eV": 15, "3 eV": 5.0, "5 eV": 5.2}, "plasmonic_quality_−ε1/ε2_at_633_nm": 1.2, "colour_CIELAB": {"L*": 90, "a*": -2, "b*": 6, "C*": 6}, "sunlight_absorbed_by_an_opaque_piece_percent": 24, "daylight_through_a_10_nm_film_percent": 29, "width_of_hyperbolic_range_eV": 0.0, "absorption_of_a_small_sphere_in_water_um2_per_um3": {"400 to 700 nm": 23, "700 to 1350 nm": 2.6}, "mean_interband_ε2_from_800_to_2500_nm": 59}, "structure": {"cell": {"a": 9.356, "c": 5.415}, "sites": [["Ba", "2a", 0, 0, 0], ["Au", "8i", 0.342, 0, 0], ["Au", "8j", 0.2749, 0.5, 0], ["Zn", "8f", 0.25, 0.25, 0.25]], "relaxed_in": "r²SCAN", "starting_structure": "a calculated one from the Alexandria database"}, "ground_state": {"method": "r²SCAN", "program": "dft", "energy_above_hull_meV_per_atom": 57, "magnetic_order": "none"}, "notes_on_the_results": {"notes": ["The free electrons' plasma energy is 5.38 eV (5.6 across c and 4.9 along c). The plasmon is given for light polarised across c, where the crystal conducts best. That polarisation's ε₁ first rises through zero at 7.21 eV, but with an ε₂ of 3.1 that is too damped to count as a plasmon. With such a loss a zero counts only if its width is under a fifth of its energy, and this one's width is more than that energy. That polarisation has no plasmon up to 21 eV.", "For light polarised across c, the ε₂ of the transitions between bands is already over 1 at 0.3 eV, the lowest energy that is looked at, so no onset is given.", "Between 0.5 and 5 eV, a small sphere of it in water absorbs with its most prominent peak at 3.43 eV, where its cross-section for each volume is 72 μm² per μm³ and ε is −2.8 + 4.8i for the polarisation that absorbs most. The sphere's plasmon needs ε₁ near −3.5 and a small ε₂.", "From 6.92 eV to 7.21 eV, ε₁ is negative for one polarisation and positive for another. But to count as hyperbolic it has to be larger in size than ε₂ in both, and no such range is 0.05 eV wide. Within that stretch it comes nearest at 7.04 eV, where ε is −0.11 + 3.2i across c and 0.11 + 3.0i along c."]}, "run_times": {"this_property": ["r²SCAN single point with independent-particle optics (13 atoms, 256 k-points, 128-point k-mesh for the optics, 183 bands, k·p interpolation between the k-points): 1.9 min on 4 vCPUs (AMD EPYC)."]}}